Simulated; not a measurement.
{"reaction": "[Ca(C₂HO₄)(H₂O)₆]⁺ ⇌ [Ca(C₂O₄)(H₂O)₆] + H⁺", "what": "Loss of a proton from Ca(II) with 1 × oxalate, at a net charge of +1", "ligand": {"name": "oxalate", "as_a_neutral_molecule": "C₂H₂O₄", "SMILES_without_its_movable_protons,_and_with_its_donors_numbered": "[O-:1]C(=[O:2])C([O-:3])=[O:4]"}, "about": "An equilibrium in water at 25 °C and infinite dilution, of the sort that decides what wet etches, cleans and polishes dissolve and keep in solution. A complex here has one central atom, and is given in its lowest form found, with whatever number of bound waters that has. Ions and ligands are crossed to fill series, so many of these species would really precipitate, polymerise or react further, or form too slowly to be seen, and none of that is considered.", "series": ["Loss of a proton from M(II) with 1 × oxalate, at a net charge of +1", "Loss of a proton from Ca(II) with 1 × L, at a net charge of +1", "Loss of a proton from Ca(II) with n × oxalate, at a net charge of +3 − 2n", "Loss of a proton from Ca(II) with 1 × oxalate, at a net charge of q"], "method": {"solvent": "There are two models of the water, both inside a continuum. The fuller one gives each solute 12 explicit outer waters, beyond any that are bound to its centre. The other has no outer waters. The continuum has no hydrogen bonds, and hydrates small or highly charged ions too weakly, so without outer waters a reaction that neutralises charge is often too favourable by many powers of ten.", "structures": "The learned potential OrbMol-v2, with a cheap continuum and corrections from DFT, searched the number of bound waters, the donors, the protons' places, the shape and the conformation. The lowest forms were then relaxed in B3LYP-D4 by PySCF, in C-PCM water with SMD's radii, with def2-SVP on H to F, def2-TZVP on heavier atoms (less the main groups' f functions), and diffuse functions on N, chalcogens and halogens. They were ranked by their free energy in ωB97M-V, the main method, less 8 kJ/mol for each bound water, which is our estimate of its gain from outer waters. The lowest was given outer waters, as were any close second and any likely form with one or two more bound waters, which may last only among outer ones. The lowest of those was then taken, by that method and the potential's vibrations, or by DFT's own where those were in doubt. It's used in every method. The model with no outer waters uses the form from which that cluster was begun, which needn't be its own lowest. Except under its clusters, a species is described below as it is with no outer waters.", "outer_waters": "The learned potential searched about 250 arrangements of the outer waters on that form, and B3LYP-D4 relaxed the whole of the likeliest cluster in which the solute keeps its protons and ligands. Its vibrations are from one-sided differences of DFT's forces, less the potential's estimate of their anharmonic error. A solute X has the chemical potential of X(H₂O)₁₂, less that of (H₂O)₁₂ at a twelfth of the liquid's concentration. One minimum so stands for the liquid's many arrangements. Bound waters may come off as it relaxes, which leaves more than 12 outer ones, and those further ones are subtracted at water's own chemical potential. The solute's conformation isn't searched again among the waters, so it may keep an inner hydrogen bond that they would really open. A free ligand, or an ion with only water's ligands, usually has the mean of two or three independent searches. Any CCSD(T) value with outer waters is ωB97M-V's, plus what CCSD(T) changes in the reaction without them, in which each proton is for this counted as H₃O⁺ less H₂O. There is none if a species has another form among the waters.", "free_energies": "All methods share the terms for nuclear motion: a rigid rotor with B3LYP-D4's unscaled harmonic vibrations, from differences of its forces, with Grimme's free-rotor entropy for modes under about 100 cm⁻¹. Small imaginary wavenumbers, which waters' nearly free turns often give, count as real. The terms include the spin's multiplicity and the symmetry number, which for a complex and its clusters is that of its donors on the nearest ideal polyhedron, halved if it's chiral and its ligand isn't. A linear complex has the whole molecule's, if that is larger. Other forms, conformers and orbital degeneracy aren't counted. Solutes are at 1 mol/L, and water is the pure liquid.", "energies": "Final energies are single points by PySCF, in the def2-TZVPD basis with density fitting, in SMD's continuum of water at 25 °C, with SMD18's radii for Br and I and at least 2 Å for each metal. Elements past Kr have def2's scalar-relativistic core potentials, and there is no other relativity, no spin–orbit coupling and no counterpoise correction. The second continuum is C-PCM, with 1.2 times the van der Waals radii (1.32 Å for H, and at least 2.4 Å for metals) and no surface tensions. The values in a vacuum are on the same structures. There most ions with two or more negative charges don't bind their last electrons, which only the basis holds in.", "water": "With outer waters, a water molecule's chemical potential is the step from (H₂O)₁₂ to (H₂O)₁₃, by the means of about 16 searches of each. Without them, it's that of one molecule in the continuum, at 55.34 mol/L.", "protons": "With outer waters, the proton's chemical potential is calculated, as the step from (H₂O)₁₂ to H⁺(H₂O)₁₂. Without them it isn't calculated: its hydration free energy is −1112.5 kJ/mol, which Tissandier and colleagues derived from measurements (as given by Kelly, Cramer and Truhlar, J. Phys. Chem. B 111, 408).", "properties": "Charges, spins and Wiberg's bond orders are of ωB97M-V's orbitals in SMD, in intrinsic atomic orbitals that are built on the free atoms' Hartree–Fock orbitals. The frontier levels are that calculation's too, where the lowest empty one is often a diffuse state, and the dipole is about the centre of mass.", "tests": "Of 464 species that were searched again with twice the starts, 13 came out over 14 kJ/mol lower with outer waters, which is 2.5 powers of ten in a constant, and 13 as much higher. The largest fall was 25 kJ/mol. Of 925 searches of outer waters on ions that had several, 1 ended over 25 kJ/mol above their middle one, or the lower of two. Such a stray is left out, but wouldn't be noticed in a complex with a ligand, which nearly always has only one. In 189 reactions with no outer waters, ωB97M-V/def2-QZVPPD was 2.9 kJ/mol from the main method on average (4.2% of their free energies' mean size). In 189 reactions with no outer waters, ωB97M-V by Psi4 was 0.9 kJ/mol from the main method on average (1.3% of their free energies' mean size).", "runs": "The runs below include those on rival forms, whose warnings needn't apply to the forms that are used."}, "results": [{"model": "with 12 outer waters", "equation": "[Ca(C₂HO₄)(H₂O)₆]⁺ ⇌ [Ca(C₂O₄)(H₂O)₆] + H⁺", "known_error": "Against 183 pKa values of complexes and oxoacids that were measured, or follow from measured constants, ωB97M-V's values with 12 outer waters were 1.6 powers of ten off on average (26% of their mean size), with a mean error of −0.3. The other methods' average misses were: PBE0-D3(BJ) 2.2, r²SCAN-D4 2.6, CCSD(T) 2.1 (on 81). Between like-charged cases that differ only in the ion or the ligand, the 1548 changes were off by 55% of their measured mean size, and 90% of the 1221 of a power of ten or more had the right sign. Within one oxidation state, the 563 changes were off by 80% of their measured mean size, and 85% of the 362 of a power of ten or more had the right sign. The check of ωB97M-V, whose marks were 2 powers of ten, 50% and 85%, was missed. For the 50 with this case's charges, the mean error was −0.1, with a standard deviation of 2.5. For the 6 with this ion, the mean error was −1.4, with a standard deviation of 2.6. Too few have this ligand to give an error for those.", "scatter": "Independent searches of one solute's outer waters scatter by about 6 kJ/mol, which here is a standard deviation of about 1.4 in the value.", "pKa": {"ωB97M-V": 2.3, "PBE0-D3(BJ)": 2.0, "r²SCAN-D4": 1.7}, "agreement": "The 3 methods agree in sign, and span 0.6, or 26% of ωB97M-V's value. They share the structures and the model of the water, whose errors aren't in that spread."}, {"model": "with no outer waters", "equation": "[Ca(C₂HO₄)(H₂O)₆]⁺ ⇌ [Ca(C₂O₄)(H₂O)₆] + H⁺", "known_error": "Against 184 pKa values of complexes and oxoacids that were measured, or follow from measured constants, ωB97M-V's values with no outer waters were 3.7 powers of ten off on average (61% of their mean size), with a mean error of −1.6. The other methods' average misses were: PBE0-D3(BJ) 3.7, r²SCAN-D4 3.6, LC-ωPBE-D3(BJ) 3.8, CCSD(T) 4.3 (on 98). Between like-charged cases that differ only in the ion or the ligand, the 1583 changes were off by 91% of their measured mean size, and 87% of the 1256 of a power of ten or more had the right sign. Within one oxidation state, the 564 changes were off by 118% of their measured mean size, and 85% of the 363 of a power of ten or more had the right sign. The check of ωB97M-V, whose marks were 2 powers of ten, 50% and 85%, was missed. For the 50 with this case's charges, the mean error was −2.6, with a standard deviation of 3.1. For the 6 with this ion, the mean error was −0.5, with a standard deviation of 2.7. Too few have this ligand to give an error for those.", "pKa": {"ωB97M-V": 2.2, "PBE0-D3(BJ)": 4.9, "r²SCAN-D4": 3.9, "LC-ωPBE-D3(BJ)": 4.9}, "agreement": "The 4 methods agree in sign, and span 2.7, or 123% of ωB97M-V's value. They share the structures and the model of the water, whose errors aren't in that spread.", "in_another_continuum": {"ωB97M-V in C-PCM": 4.3}}], "free_energy's_parts_kJ_per_mol": {"ωB97M-V energy in a vacuum": 1169.2, "ωB97M-V SMD solvation": 4.8, "the protons' cited hydration": -1112.5, "B3LYP-D4 nuclear motion, with spin and symmetry": -48.6, "total with no outer waters": 12.8, "ωB97M-V change to the model with outer waters": 0.3, "total with 12 outer waters": 13.1}, "species": [{"species": "[Ca(C₂HO₄)(H₂O)₆]⁺", "spin": "singlet", "coordination_number": 8, "shape": "dodecahedral", "bonds_to_the_centre": [{"donor": "carboxyl O of C₂HO₄", "B3LYP-D4_lengths_Å": [2.405, 2.573], "ωB97M-V_bond_orders": [0.07, 0.05]}, {"donor": "H₂O", "B3LYP-D4_lengths_Å": [2.444, 2.447, 2.46, 2.466, 2.478, 2.493], "ωB97M-V_bond_orders": [0.06, 0.06, 0.06, 0.05, 0.05, 0.05]}], "ωB97M-V_charges_e": {"Ca": 1.75, "C₂HO₄": -0.92, "H₂O, on average": 0.03}, "the_ligands'_movable_protons_are_on": {"carboxyl O": 1}, "most_positive_proton": {"on": "O", "ωB97M-V_charge_e": 0.435, "B3LYP-D4_bond_length_Å": 0.983}, "ωB97M-V_levels_eV": {"highest filled": -10.271, "lowest empty": 0.408}, "ωB97M-V_dipole_D": 20.44, "ωB97M-V_SMD_solvation_energy_kJ_per_mol": -404.0, "B3LYP-D4_zero_point_energy_kJ_per_mol": 469.2, "symmetry_number": 1, "searched": {"relaxations by the learned potential": 220, "constitutions ranked by DFT": 31, "forms that DFT began to relax": 9}, "other_forms": [{"form": "[Ca(C₂HO₄)(H₂O)₇]⁺", "spin": "singlet", "shape": "dodecahedral", "donors": {"carboxyl O of C₂HO₄": 1, "H₂O": 7}, "the_ligands'_movable_protons_are_on": {"carboxyl O": 1}, "free_energy_above_it_with_no_outer_waters_kJ_per_mol": {"ωB97M-V": 12.9, "PBE0-D3(BJ)": 10.2, "r²SCAN-D4": 8.9, "LC-ωPBE-D3(BJ)": 14.7}}, {"form": "[Ca(C₂HO₄)(H₂O)₅]⁺", "spin": "singlet", "shape": "pentagonal bipyramidal", "donors": {"carboxyl O of C₂HO₄": 2, "H₂O": 5}, "the_ligands'_movable_protons_are_on": {"carboxyl O": 1}, "free_energy_above_it_with_no_outer_waters_kJ_per_mol": {"ωB97M-V": -0.8, "PBE0-D3(BJ)": -4.4, "r²SCAN-D4": 0.7, "LC-ωPBE-D3(BJ)": -5.8}}], "B3LYP-D4_harmonic_wavenumbers_cm⁻¹": "74i 15 29 36 48 58 63 77 99 103 105 110 115 117 122 130 138 140 150 155 160 176 179 187 194 200 221 234 235 245 258 266 277 280 289 369 379 385 397 421 431 448 477 572 651 723 847 870 1201 1322 1436 1572 1573 1578 1579 1587 1587 1691 1784 3570 3769 3769 3770 3771 3771 3773 3844 3847 3849 3849 3850 3851", "B3LYP-D4_atoms_Å": "Ca 0.000 0.000 0.000; O 0.041 -1.649 1.750; C -0.875 -2.493 1.909; O -0.983 -3.393 2.761; C -2.045 -2.386 0.884; O -2.057 -1.546 0.001; O -3.013 -3.262 1.041; O -1.786 1.201 1.163; O 0.897 2.061 -0.958; O -1.432 0.652 -1.915; O 1.097 1.152 1.920; O 2.410 -0.513 -0.089; O 0.372 -1.811 -1.623; H -2.780 -3.827 1.811; H -1.625 2.019 1.658; H -2.661 1.313 0.762; H 1.611 2.554 -0.525; H 0.336 2.736 -1.371; H -1.724 1.570 -2.025; H -2.234 0.121 -2.036; H 0.921 2.092 2.082; H 0.997 0.727 2.786; H 3.016 0.101 0.353; H 2.869 -0.785 -0.898; H 1.109 -1.789 -2.253; H -0.383 -2.145 -2.132", "forms_compared_with_outer_waters": {"about": "Each is from its own search, and as DFT left it. Their free energies are by ωB97M-V and the learned potential's vibrations, and are unsure by about 10 kJ/mol. ", "forms": [{"form": "[Ca(C₂HO₄)(H₂O)₆]⁺", "spin": "singlet", "shape": "dodecahedral", "donors": {"carboxyl O of C₂HO₄": 2, "H₂O": 6}, "the_ligands'_movable_protons_are_on": {"carboxyl O": 1}, "free_energy_kJ_per_mol": 0}, {"form": "[Ca(C₂HO₄)(H₂O)₇]⁺", "spin": "singlet", "shape": "dodecahedral", "donors": {"carboxyl O of C₂HO₄": 1, "H₂O": 7}, "the_ligands'_movable_protons_are_on": {"carboxyl O": 1}, "free_energy_kJ_per_mol": 13}]}, "its_clusters_with_outer_waters": [{"hydrogen_bonds_given_to_the_outer_waters": 12, "hydrogen_bonds_taken_from_them": 5, "ωB97M-V_charge_on_them_e": 0.38, "B3LYP-D4_bonds_to_the_centre_Å": {"carboxyl O of C₂HO₄": [2.432, 2.616], "H₂O": [2.468, 2.472, 2.473, 2.49, 2.508, 2.574]}, "ωB97M-V_chemical_potential_less_that_with_no_outer_waters_kJ_per_mol": 2.2}], "the_first_cluster's_B3LYP-D4_atoms_Å": "Ca 0.000 0.000 0.000; O 0.486 -1.365 1.953; C -0.291 -2.234 2.412; O -0.183 -2.941 3.431; C -1.578 -2.459 1.569; O -1.786 -1.833 0.542; O -2.412 -3.363 2.026; O -1.990 1.112 0.959; O 0.639 1.893 -1.449; O -1.720 0.140 -1.909; O 0.869 1.588 1.735; O 2.453 -0.289 -0.111; O 0.497 -1.904 -1.526; H -2.028 -3.728 2.854; H -1.962 2.094 0.923; H -2.891 0.905 0.605; H 1.303 2.560 -1.144; H -0.143 2.408 -1.745; H -1.345 -0.178 -2.768; H -2.513 -0.420 -1.768; H 0.640 2.548 1.649; H 0.659 1.351 2.673; H 3.032 0.404 0.264; H 2.863 -0.580 -0.951; H 1.386 -1.871 -1.942; H -0.109 -1.963 -2.282; O -2.080 3.828 0.361; H -2.876 4.347 0.550; H -2.123 3.586 -0.596; O 2.450 3.730 -0.537; H 3.038 4.202 -1.145; H 3.028 3.195 0.058; O 2.970 -1.273 -2.630; H 3.668 -1.720 -3.130; H 2.637 -0.531 -3.191; O 3.495 1.922 1.210; H 4.102 1.998 1.961; H 2.584 1.806 1.589; O -1.890 2.811 -2.137; H -2.015 1.826 -2.124; H -2.187 3.121 -3.005; O 1.626 0.798 -3.756; H 1.303 1.260 -2.939; H 1.951 1.490 -4.351; O 0.439 4.266 1.354; H -0.453 4.236 0.940; H 1.080 4.293 0.615; O -2.214 0.029 3.473; H -2.992 0.413 3.903; H -2.175 0.453 2.580; O -4.561 0.715 0.081; H -4.748 1.414 -0.564; H -4.481 -0.108 -0.453; O 0.235 0.882 4.311; H -0.689 0.577 4.126; H 0.138 1.652 4.890; O -3.834 -1.569 -1.232; H -4.236 -2.307 -1.714; H -3.225 -1.955 -0.566; O -0.541 -0.822 -4.176; H -1.010 -0.662 -5.009; H 0.248 -0.228 -4.193"}, {"species": "[Ca(C₂O₄)(H₂O)₆]", "spin": "singlet", "coordination_number": 8, "shape": "dodecahedral", "bonds_to_the_centre": [{"donor": "carboxyl O of C₂O₄", "B3LYP-D4_lengths_Å": [2.374, 2.41], "ωB97M-V_bond_orders": [0.07, 0.06]}, {"donor": "H₂O", "B3LYP-D4_lengths_Å": [2.453, 2.467, 2.474, 2.51, 2.517, 2.541], "ωB97M-V_bond_orders": [0.06, 0.06, 0.06, 0.05, 0.05, 0.04]}], "ωB97M-V_charges_e": {"Ca": 1.74, "C₂O₄": -1.9, "H₂O, on average": 0.03}, "most_positive_proton": {"on": "O", "ωB97M-V_charge_e": 0.424, "B3LYP-D4_bond_length_Å": 0.969}, "ωB97M-V_levels_eV": {"highest filled": -9.367, "lowest empty": 0.466}, "ωB97M-V_dipole_D": 31.91, "ωB97M-V_SMD_solvation_energy_kJ_per_mol": -399.2, "B3LYP-D4_zero_point_energy_kJ_per_mol": 437.1, "symmetry_number": 1, "searched": {"relaxations by the learned potential": 660, "constitutions ranked by DFT": 86, "forms that DFT began to relax": 11}, "other_forms": [{"form": "[Ca(C₂O₄)(H₂O)₅]", "spin": "singlet", "shape": "pentagonal bipyramidal", "donors": {"carboxyl O of C₂O₄": 2, "H₂O": 5}, "free_energy_above_it_with_no_outer_waters_kJ_per_mol": {"ωB97M-V": -8.2, "PBE0-D3(BJ)": -11.8, "r²SCAN-D4": -6.7, "LC-ωPBE-D3(BJ)": -13.7}}, {"form": "[Ca(C₂O₄)(H₂O)₄]", "spin": "singlet", "shape": "octahedral", "donors": {"carboxyl O of C₂O₄": 2, "H₂O": 4}, "free_energy_above_it_with_no_outer_waters_kJ_per_mol": {"ωB97M-V": 1.6, "PBE0-D3(BJ)": -7.2, "r²SCAN-D4": 4.9, "LC-ωPBE-D3(BJ)": -9.7}}], "B3LYP-D4_harmonic_wavenumbers_cm⁻¹": "25 36 43 46 53 63 67 90 92 99 107 108 117 120 126 132 142 145 148 164 168 177 181 182 188 199 228 242 247 250 267 275 280 328 336 361 371 383 388 410 425 474 499 572 765 864 890 1344 1455 1565 1573 1574 1576 1576 1578 1629 1634 3746 3769 3771 3772 3773 3774 3834 3847 3848 3851 3852 3853", "B3LYP-D4_atoms_Å": "Ca 0.000 0.000 0.000; O 0.150 0.265 2.391; C -0.880 0.568 3.063; O -0.937 0.709 4.301; C -2.198 0.779 2.221; O -3.244 1.091 2.823; O -2.080 0.609 0.970; O 1.290 -0.717 -1.960; O -0.753 1.629 -1.755; O -1.685 -1.180 -1.449; O -0.224 -2.333 0.772; O 2.305 -0.683 0.823; O 1.165 2.166 0.261; H 2.235 -0.927 -1.910; H 1.160 -0.331 -2.839; H -1.600 1.422 -2.178; H -0.816 2.567 -1.518; H -1.486 -1.321 -2.387; H -2.578 -0.802 -1.440; H -0.504 -3.016 0.144; H 0.473 -2.745 1.304; H 3.077 -0.183 0.518; H 2.220 -0.457 1.764; H 1.818 2.254 0.972; H 1.546 2.642 -0.492", "forms_compared_with_outer_waters": {"about": "Each is from its own search, and as DFT left it. Their free energies are by ωB97M-V and the learned potential's vibrations, and are unsure by about 10 kJ/mol. ", "forms": [{"form": "[Ca(C₂O₄)(H₂O)₆]", "spin": "singlet", "shape": "square antiprismatic", "donors": {"carboxyl O of C₂O₄": 2, "H₂O": 6}, "free_energy_kJ_per_mol": 0}, {"form": "[Ca(C₂O₄)(H₂O)₅]", "spin": "singlet", "shape": "capped trigonal prismatic", "donors": {"carboxyl O of C₂O₄": 2, "H₂O": 5}, "free_energy_kJ_per_mol": 15}]}, "its_clusters_with_outer_waters": [{"hydrogen_bonds_given_to_the_outer_waters": 10, "hydrogen_bonds_taken_from_them": 7, "ωB97M-V_charge_on_them_e": 0.05, "B3LYP-D4_bonds_to_the_centre_Å": {"carboxyl O of C₂O₄": [2.4, 2.431], "H₂O": [2.447, 2.497, 2.507, 2.541, 2.557, 2.563]}, "ωB97M-V_chemical_potential_less_that_with_no_outer_waters_kJ_per_mol": -4.6}], "the_first_cluster's_B3LYP-D4_atoms_Å": "Ca 0.000 0.000 0.000; O 0.059 0.259 2.385; C -0.895 0.764 3.022; O -0.913 0.979 4.263; C -2.153 1.152 2.172; O -3.123 1.685 2.747; O -2.062 0.884 0.937; O 0.949 -1.292 -1.915; O -0.753 1.230 -2.119; O -1.795 -1.456 -1.094; O 0.347 -2.296 0.944; O 2.480 -0.080 0.549; O 0.734 2.333 0.064; H 1.706 -1.850 -1.646; H 1.255 -0.729 -2.660; H -1.603 0.886 -2.466; H -0.941 2.175 -1.905; H -1.186 -1.813 -1.763; H -2.470 -0.947 -1.601; H -0.435 -2.888 0.905; H 1.086 -2.777 0.529; H 3.002 0.527 0.004; H 2.695 0.172 1.481; H 1.142 2.686 0.891; H 0.059 2.982 -0.220; O -2.180 -3.453 0.729; H -2.221 -2.785 0.004; H -2.307 -4.309 0.294; O -3.373 0.282 -2.498; H -4.017 0.158 -3.211; H -3.711 1.013 -1.922; O 2.843 -2.639 -0.378; H 2.946 -1.754 0.044; H 3.729 -3.026 -0.430; O 1.526 0.261 5.254; H 1.728 0.855 5.993; H 0.623 0.534 4.939; O 1.287 0.673 -3.846; H 0.549 1.021 -3.286; H 2.031 1.272 -3.683; O -3.693 2.261 -0.687; H -3.111 1.726 -0.080; H -4.449 2.495 -0.105; O 1.922 3.162 2.392; H 2.429 2.360 2.663; H 2.588 3.857 2.276; O -5.359 2.664 1.515; H -6.070 2.015 1.623; H -4.575 2.266 1.975; O -2.795 1.905 6.023; H -3.595 2.175 5.550; H -2.185 1.592 5.312; O -1.380 3.724 -1.145; H -2.302 3.422 -0.981; H -1.431 4.485 -1.768; O -1.389 5.877 -2.885; H -1.267 5.600 -3.807; H -2.223 6.373 -2.890; O 3.096 0.766 3.093; H 2.565 0.540 3.904; H 4.025 0.734 3.363"}], "run_times": ["a search by a learned potential (OrbMol-v2, with a cheap continuum), with single points and forces by B3LYP-D4 in C-PCM water in PySCF, 3 runs (28 to 29 atoms): 630 to 914 s each on 16 vCPUs (AMD EPYC, Intel Xeon).", "relaxation of the likeliest forms by B3LYP-D4 in C-PCM water, in PySCF, 3 runs (28 to 29 atoms): 643 to 1,154 s each on 16 vCPUs (AMD EPYC, Intel Xeon).", "a search by a learned potential (OrbMol-v2, with a cheap continuum), with single points by B3LYP-D4 in C-PCM water in PySCF (3 atoms): 18 s on 8 vCPUs (AMD EPYC).", "relaxation of the likeliest forms by B3LYP-D4 in C-PCM water, in PySCF (3 atoms): 17 s on 4 vCPUs (AMD EPYC).", "vibrations by B3LYP-D4 in C-PCM water, in PySCF (3 atoms): 5 s on 4 vCPUs (AMD EPYC).", "def2-TZVPD single points in PySCF, in four functionals in SMD water, and in ωB97M-V also in C-PCM and a vacuum, 8 runs (3 to 26 atoms): 11 to 1,269 s each on 4 vCPUs (AMD EPYC, Intel Xeon).", "def2-TZVPD single points in PySCF, in four functionals in SMD water, and in ωB97M-V also in C-PCM and a vacuum, 2 runs (28 to 29 atoms): 920 to 1,001 s each on 8 vCPUs (AMD EPYC, Intel Xeon).", "vibrations by B3LYP-D4 in C-PCM water, in PySCF, 6 runs (19 to 29 atoms): 462 to 2,321 s each on 16 vCPUs (AMD EPYC, Intel Xeon).", "a search of outer waters by a learned potential (OrbMol-v2, with a cheap continuum), 4 runs (58 to 65 atoms): 785 to 1,887 s each on 32 vCPUs (AMD EPYC, Intel Xeon).", "relaxation with outer waters by B3LYP-D4 in C-PCM water, in PySCF, 3 runs (61 to 65 atoms): 859 to 1,320 s each on 32 vCPUs (AMD EPYC).", "def2-TZVPD single points in PySCF, in three functionals in SMD water, 4 runs (58 to 65 atoms): 882 to 1,215 s each on 32 vCPUs (AMD EPYC).", "vibrations with outer waters by B3LYP-D4 in C-PCM water, in PySCF, 6 runs (61 to 62 atoms): 2,052 to 2,744 s each on 32 vCPUs (AMD EPYC, Intel Xeon).", "a search by a learned potential (OrbMol-v2, with a cheap continuum), with single points by B3LYP-D4 in C-PCM water in PySCF (28 atoms): 787 s on 16 vCPUs (AMD EPYC).", "relaxation of the likeliest forms by B3LYP-D4 in C-PCM water, in PySCF (22 atoms): 234 s on 8 vCPUs (AMD EPYC).", "relaxation with outer waters by B3LYP-D4 in C-PCM water, in PySCF (58 atoms): 831 s on 16 vCPUs (AMD EPYC)."]}